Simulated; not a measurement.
{"title": "A matched pair for the selective deposition of Mo: MoO₂(acac)₂, with no inhibitor, on Mo(110) and on Ta₂O₅", "precursor": "MoO₂(acac)₂ [bis(acetylacetonato)dioxomolybdenum]", "co-reactant": "H₂ [hydrogen]", "series": ["Selective deposition: each precursor, with no inhibitor, on two surfaces. The first is bare Mo(110), and the second is amorphous Ta₂O₅ with 4.7 OH per nm²", "Selective deposition: MoO₂(acac)₂ [bis(acetylacetonato)dioxomolybdenum], with no inhibitor, on two surfaces. The first is bare Mo(110), and the second is each member in turn"], "method": "Plane-wave PAW DFT, on periodic slabs. Learned potentials quenched any glass and proposed the poses and paths, and r²SCAN+rVV10 refined the lowest, so it gives the structures, bond lengths and charges. The other functionals' energies are single points on those structures, with hybrids only where the slab has a gap. A lower pose or path may exist, and only a few sorts of first reaction were searched.", "known_errors": "Such calculations failed our test of whether they predict a measured selectivity. A kinetic rule, which we fixed beforehand, turned their energies into a call of growth on one surface, on the other, or with no selectivity. It was right for 22 of 50 published cases (44%), where always saying “no selectivity” is right for 25. Of the 25 selective cases it got 6 and had 3 backwards, and it called 9 of the other 25 selective. Where all the functionals agreed it was right for 19 of 38. On 24 further cases it got 11, as does that same guess. This tests the slabs, the energies and that rule together, and says nothing of any one energy's accuracy. The simpler comparisons of rates that are given here weren't tested themselves, and neither they nor the methods' agreement should be read as a forecast of whether or where a film grows. Each surface is one small, ideal patch, which is taken to stay as it is. A rate is that of the most reactive site that was found, however scarce, so a face with few such sites can seem as reactive as one with many. Steps, grain boundaries, dirt, later reactions, the precursor's decomposition in the gas and the growth of nuclei are left out, so a ratio of first steps' rates isn't a film's selectivity. This method's transition states missed our check against measurements: r²SCAN+rVV10 put 18 of 19, mostly of small molecules on silicon and metals, lower against the gas than experiments do, and was off by 0.38 eV on average (76% of their mean size, or 3.7 decades in a rate at 250 °C), and rev-vdW-DF2 by 0.30 eV (59%). A second check judged r²SCAN+rVV10's mean errors by pass marks that we fixed beforehand. Its measurements are mostly of small molecules, and its desorptions mostly of weakly bound ones, near 200 K. The 55 free-energy barriers to desorption from metals were 22% off, mostly too high, which passes, but is no better than guessing one value for all (rev-vdW-DF2 was 30% off, mostly too low, and misses). Without Au and Ag r²SCAN+rVV10's error is 32%, which would miss. The 31 on bare oxides and graphite were 18% off, which passes (rev-vdW-DF2 was 29% off, and misses). The 20 prefactors of desorption were 1.5 decades off, mostly too high, which only just passes, but is no better than guessing one value for all. The 16 free-energy barriers to a first reaction on metals were 26% off, mostly too low, which misses (rev-vdW-DF2 was 26% off, mostly too low, and misses). The 14 free-energy barriers to a layer's decomposition on metals were 51% off, mostly too high, which misses, and is no better than guessing one value for all (rev-vdW-DF2 was 50% off, and misses). The worst was four times too high, in a perfect layer that left its fragments no free site, and 3 more layers gave no value. The 10 chances that a precursor reacts at a collision were 4.2 decades off, too high in 8, which misses, and is no better than guessing one value for all (rev-vdW-DF2 was 4.0 decades off, too high in 8, and misses). About half of those references are our estimates from the dose that saturates a face, whereas the calculation is for its best site. The 12 chances that H₂ or CH₄ reacts at a collision with a metal were 1.6 decades off, too high in 12, which passes (rev-vdW-DF2 was 1.0 decades off, too high in 10, and passes). The 43 full layers' densities were 27% off, which misses. On metals the outcome was right for 42 of 43 molecules that react on heating, and 18 of 27 that leave whole, which misses. Another 5 of its slowest cases hadn't ended. No rate was checked for a precursor of Mo, Ru or Hf, on a native oxide, or for any precursor on a layer. The Ta₂O₅ slab isn't in its lowest form. The values here count from the slab as it was prepared, unless they say otherwise.", "definitions": "Energies are electronic ones, in eV, with no zero-point term. A binding energy, a top and a reaction energy count from the surface and the molecule apart, and are negative where they lie lower. A reaction's top is its highest saddle, or what stands in for one, and its products may lie higher still. Its barrier is that top above the whole molecule's bound state, as it's given. No barrier was searched between that state and the gas or a path's start, so the desorption barrier is taken as the binding's size. A reaction's values are those of the site where its path was followed, and its product may lie lower at another. A table of the fastest reaction's rates takes each method's own fastest at each temperature. A star marks what is bound to the surface, and ·H a molecule or ligand that has taken up a hydrogen.", "rates": {"about": "Rates are by transition-state theory, from each named method's energies on r²SCAN+rVV10's structures, with a value for each temperature. The spread is the range of the methods' logarithms. rev-vdW-DF2 and optB88-vdW are close kin, so their agreement shows little. Gases are ideal, with their translation, rigid rotation, symmetry number and spin. Calculated vibrations are r²SCAN+rVV10's harmonic ones, of the whole molecule and of the surface's light atoms that it engages. A small imaginary one counts as real, and any under 50 cm⁻¹ is raised to that. Estimated vibrations come from a rule of ours, which turns a gas's rigid motions into soft vibrations and is fitted to calculated ones, so their prefactors are only typical ones. On 919 calculated states, most of them outside that fit, it misses the free energy's thermal part by 12% on average (about 13-fold in a rate at 280 °C), and by far more with bulky ligands, so it's shifted to match a like calculated state where there is one. Where H₂ meets a precursor's fragment, the estimate for a top or an added product is instead the median of the like calculated ones, which misses those by 7% on average. Every site is taken to cover 0.2 nm², to match the calculated one, to ignore its neighbours and to trap each molecule that strikes it while it's empty. Desorption follows from that by detailed balance. “At once” marks a constant over kT/h, about 10¹³ s⁻¹, where this theory fails and no spread is given. A reaction's rate is how fast an unreacted site is converted for good, if that were its only reaction. A product can fall back until its by-product leaves, or until a further step uses it up, which is assumed to take a second. Only the time that a site spends unreacted is counted, so a rate can exceed that step's. An H atom that splits off an arriving molecule on a metal is assumed not to return. The rate includes the wait for a molecule, so it can't exceed the collisions, and methods that all reach that limit may still differ on the barrier. Tunnelling, other conformers and a weakly bound molecule's free gliding are left out, so the spread isn't the whole error. These are single steps on an ideal face, and not rates of growth.", "celsius": [150, 250, 350], "pressures_Pa": {"co-reactant": 100}}, "surfaces": {"Mo(110)": {"is": "bare Mo(110)", "work_function_eV": {"r²SCAN+rVV10": 4.75}}, "Ta₂O₅": {"is": "amorphous Ta₂O₅ with 4.7 OH per nm²", "note": "This is one patch of 1.3 nm² of one glass, whose sites differ from each other and from other patches'.", "slab's_band_edges_from_the_vacuum_eV": {"r²SCAN+rVV10": {"highest_filled": -6.63, "lowest_empty": -2.87}, "HSE06-D3(BJ)": {"highest_filled": -7.41, "lowest_empty": -2.54}}}}, "precursor_on_the_clean_surfaces": {"Mo(110)": {"cell": "1.54 nm², 88 atoms before the gas, 3×3 k-points and 540 eV", "doubts": ["Some of these results are doubtful; see the notes after them."], "whole_molecule": {"held_by": "3 bonds between its Mo and the face's Mo, 7 bonds between its O and the face's Mo and 4 bonds between its C and the face's Mo", "shortest_distances_Å": {"its Mo to the face's Mo": 2.65, "its O to the face's Mo": 2.0, "its C to the face's Mo": 2.25}, "its_most_stretched_bond": "Mo–O, by 22%", "bader_charge_of_the_bound_molecule_e": -2.66, "binding_energy_eV": {"r²SCAN+rVV10": -6.31, "rev-vdW-DF2": -5.73, "optB88-vdW": -5.69, "spread": "0.62 eV (10%)"}, "vibrations": "calculated", "desorption": {"log10_prefactor_per_second_at_250_C": 22.5, "log10_rate_constant_per_second": {"r²SCAN+rVV10": [-52.9, -38.5, -28.7], "rev-vdW-DF2": [-46.1, -32.9, -24.1], "optB88-vdW": [-45.5, -32.5, -23.7], "spread": [7.4, 6.0, 5.0]}}}, "fastest_reaction_by_r²SCAN+rVV10_at_250_C": {"equation": "MoO₂(acac)₂ → C₁₀H₁₃MoO₆* + H*, by C–H scission", "doubts": ["Some of these results are doubtful; see the notes after them."], "sort": "scission of one of its C–H bonds", "lengths_at_its_top_Å": {"C–H, parting": 1.47}, "bader_charge_of_the_gas's_atoms_at_its_end_e": -3.12, "reaction_energy_eV": {"r²SCAN+rVV10": -7.45, "rev-vdW-DF2": -6.67, "optB88-vdW": -6.62, "spread": "0.83 eV (11%)"}, "vibrations": "calculated", "notes_on_the_results": {"doubts": ["Its reaction energy is that of a lower form of the product, to which no way was calculated."]}}, "other_reactions": [{"equation": "MoO₂(acac)₂ → MoO(acac)₂* + O*", "doubts": ["Some of these results are doubtful; see the notes after them."], "r²SCAN+rVV10": {"reaction_energy_eV": -7.48}, "notes_on_the_results": {"doubts": ["Another proposed path, which might be lower, came to nothing in DFT.", "Its top has no imaginary vibration among the atoms that were moved, so it's very flat, or needs more of the face to move.", "One of its bonds parts where no saddle was located, so its saddle is that of another stage.", "In its product's settled form a further bond (Mo–O) is 33% longer than in the gas, and so has all but parted.", "Its reaction energy is that of a lower form of the product, to which no way was calculated."]}}], "notes_on_the_results": {"doubts": ["The bound molecule has a bond far longer than in the gas (Mo–O, by 22%), so it's only loosely called whole.", "One of its paths starts from a minimum at about -6.7 eV in r²SCAN+rVV10, which lies below the bound molecule but wasn't counted as whole. A molecule that settles there is held more firmly, and may face higher barriers, than is given."]}}, "Ta₂O₅": {"cell": "1.27 nm², 102 atoms before the gas, 1×1 k-points and 540 eV", "doubts": ["Some of these results are doubtful; see the notes after them."], "whole_molecule": {"held_by": "1 bond between its O and the face's Ta and 2 hydrogen bonds between its O and the face's H", "shortest_distances_Å": {"its O to the face's Ta": 2.17, "its O to the face's H": 2.09}, "its_most_stretched_bond": "Mo–O, by 3%", "bader_charge_of_the_bound_molecule_e": 0.09, "binding_energy_eV": {"r²SCAN+rVV10": -1.95, "rev-vdW-DF2": -1.65, "optB88-vdW": -2.09, "HSE06-D3(BJ)": -2.1, "ωB97M-V": -1.93, "spread": "0.45 eV (23%)"}, "vibrations": "calculated", "desorption": {"log10_prefactor_per_second_at_250_C": 21.6, "log10_rate_constant_per_second": {"rev-vdW-DF2": [3.1, 9.0], "optB88-vdW": [-2.1, 2.5, 5.5], "HSE06-D3(BJ)": [-2.2, 2.3, 5.4], "ωB97M-V": [-0.2, 4.0, 6.8]}}}, "fastest_reaction_by_r²SCAN+rVV10_at_250_C": {"equation": "O–H* + MoO₂(acac)₂ → O–MoO₂(acac)* + Hacac", "doubts": ["Some of these results are doubtful; see the notes after them."], "sort": "exchange of its acac with the face's O–H", "lengths_at_its_top_Å": {"O–H, parting": 1.23, "H–O, forming": 1.18, "Mo–O, forming": 1.91}, "reaction_energy_with_the_by_product_in_the_gas_eV": {"r²SCAN+rVV10": -0.95, "rev-vdW-DF2": -0.85, "optB88-vdW": -1.01, "HSE06-D3(BJ)": -1.25, "ωB97M-V": -0.86, "spread": "0.40 eV (42%)"}, "the_same_with_the_product_settled_to_a_lower_form_which_the_rates_do_not_use_eV": {"r²SCAN+rVV10": -1.29, "rev-vdW-DF2": -1.14, "optB88-vdW": -1.37, "HSE06-D3(BJ)": -1.62, "ωB97M-V": -1.24, "spread": "0.48 eV (37%)"}, "desorption_barrier_of_the_by_product_eV": {"r²SCAN+rVV10": 1.16, "rev-vdW-DF2": 0.95, "optB88-vdW": 1.24, "HSE06-D3(BJ)": 1.14, "ωB97M-V": 1.21, "spread": "0.29 eV (25%)"}, "vibrations": "calculated", "log10_prefactor_per_second_at_250_C": 12.7, "notes_on_the_results": {"doubts": ["Another proposed path, which might be lower, came to nothing in DFT."]}}, "other_reactions": [{"equation": "O–H* + MoO₂(acac)₂ → O–MoO(OH)(acac)₂*", "r²SCAN+rVV10": {"reaction_energy_eV": -0.99}, "notes_on_the_results": {"doubts": ["At 250 °C its product mostly falls back."]}}], "notes_on_the_results": {"doubts": ["D3's coefficients for Mo switch near these structures, by a step of about 0.12 eV for each such atom, so HSE06-D3(BJ)'s values are less sure."]}}}, "co_reactant_on_the_clean_surface": {"Mo(110)": {"cell": "1.12 nm², 64 atoms before the gas, 3×3 k-points and 510 eV", "whole_molecule": {"held_by": "2 bonds between its H and the face's Mo", "shortest_distances_Å": {"its H to the face's Mo": 1.88}, "its_most_stretched_bond": "H–H, by 17%", "bader_charge_of_the_bound_molecule_e": -0.17, "binding_energy_eV": {"r²SCAN+rVV10": -0.5, "rev-vdW-DF2": -0.4, "optB88-vdW": -0.35, "spread": "0.15 eV (30%)"}, "vibrations": "calculated", "desorption": {"log10_prefactor_per_second_at_250_C": 14.5, "log10_rate_constant_per_second": {"r²SCAN+rVV10": [9.2, 10.2, 10.9], "rev-vdW-DF2": [10.3, 11.1, 11.7], "optB88-vdW": [10.9, 11.6, 12.1], "spread": [1.7, 1.4, 1.2]}}}, "fastest_reaction_by_r²SCAN+rVV10_at_250_C": {"equation": "H₂ → H* + H*", "sort": "scission of its H–H bond", "lengths_at_its_top_Å": {"H–H, parting": 1.06}, "bader_charge_of_the_gas's_atoms_at_its_end_e": -0.98, "barrier_eV": {"r²SCAN+rVV10": 0.05, "rev-vdW-DF2": 0.07, "optB88-vdW": 0.08, "spread": "0.03 eV"}, "top_eV": {"r²SCAN+rVV10": -0.45, "rev-vdW-DF2": -0.34, "optB88-vdW": -0.27, "spread": "0.18 eV (40%)"}, "reaction_energy_eV": {"r²SCAN+rVV10": -1.62, "rev-vdW-DF2": -1.41, "optB88-vdW": -1.33, "spread": "0.29 eV (18%)"}, "vibrations": "calculated"}, "log10_rate_of_the_fastest_reaction_per_site_per_second": {"r²SCAN+rVV10": [6.3, 6.2, 6.2], "rev-vdW-DF2": [6.3, 6.2, 6.1], "optB88-vdW": [6.2, 6.2, 6.1], "spread": [0.1, 0.0, 0.1]}}}, "co_reactant_on_what_the_precursor_leaves_at_250_C": {"Ta₂O₅": {"cell": "1.27 nm², 118 atoms before the gas, 1×1 k-points and 540 eV", "doubts": ["Some of these results are doubtful; see the notes after them."], "whole_molecule": {"held_by": "no bond or hydrogen bond, going by distances", "shortest_distances_Å": {"its H to the face's H": 2.15}, "bader_charge_of_the_bound_molecule_e": 0.01, "binding_energy_eV": {"r²SCAN+rVV10": -0.12, "rev-vdW-DF2": -0.11, "optB88-vdW": -0.14, "HSE06-D3(BJ)": -0.14, "ωB97M-V": -0.14, "spread": "0.03 eV (25%)"}, "vibrations": "calculated", "desorption": {"log10_prefactor_per_second_at_250_C": 13.3, "log10_rate_constant_per_second": {"r²SCAN+rVV10": ["at once", 13.0, 13.0], "rev-vdW-DF2": ["at once", "at once", "at once"], "optB88-vdW": [12.7, 12.8, 12.9], "HSE06-D3(BJ)": [12.7, 12.8, 12.9], "ωB97M-V": [12.7, 12.9, 12.9]}}}, "fastest_reaction_by_r²SCAN+rVV10_at_250_C": {"equation": "MoO₂(acac)* + H₂ → MoHO₂* + Hacac", "sort": "transfer of its hydrogen to the fragment's acac", "lengths_at_its_top_Å": {"H–H, parting": 0.91, "H–O, forming": 1.34, "Mo–H, forming": 1.96}, "barrier_eV": {"r²SCAN+rVV10": 1.4, "rev-vdW-DF2": 1.34, "optB88-vdW": 1.4, "HSE06-D3(BJ)": 1.37, "ωB97M-V": 1.55, "spread": "0.21 eV (15%)"}, "top_eV": {"r²SCAN+rVV10": 1.28, "rev-vdW-DF2": 1.24, "optB88-vdW": 1.27, "HSE06-D3(BJ)": 1.22, "ωB97M-V": 1.42, "spread": "0.20 eV (16%)"}, "reaction_energy_with_the_by_product_in_the_gas_eV": {"r²SCAN+rVV10": 1.75, "rev-vdW-DF2": 1.56, "optB88-vdW": 1.86, "HSE06-D3(BJ)": 1.64, "ωB97M-V": 1.56, "spread": "0.30 eV (17%)"}, "desorption_barrier_of_the_by_product_eV": {"r²SCAN+rVV10": 1.67, "rev-vdW-DF2": 1.4, "optB88-vdW": 1.72, "HSE06-D3(BJ)": 1.69, "ωB97M-V": 1.7, "spread": "0.32 eV (19%)"}, "vibrations": "calculated", "log10_prefactor_per_second_at_250_C": 11.2}, "log10_rate_of_the_fastest_reaction_per_site_per_second": {"r²SCAN+rVV10": [-12.1, -8.9, -6.8], "rev-vdW-DF2": [-11.4, -8.5, -6.5], "optB88-vdW": [-13.0, -9.1, -6.8], "HSE06-D3(BJ)": [-11.3, -8.3, -6.4], "ωB97M-V": [-13.5, -10.2, -7.9], "spread": [2.2, 1.9, 1.5]}, "other_reactions": [{"equation": "MoO₂(acac)* + H₂ → MoHO(OH)(acac)*", "r²SCAN+rVV10": {"top_eV": 1.48, "reaction_energy_eV": 0.7}, "notes_on_the_results": {"doubts": ["At 250 °C its product mostly falls back."]}}], "notes_on_the_results": {"doubts": ["D3's coefficients for Mo switch near these structures, by a step of about 0.11 eV for each such atom, so HSE06-D3(BJ)'s values are less sure."]}}}, "comparison": {"about": "These are calculated steps on ideal slabs, and no forecast of whether or where a film grows, even where the methods agree. A rule that we built on such steps called 22 of 50 published cases of selective deposition rightly (44%), where always saying “no selectivity” gets 25. What follows comes from the same states as the rates above. The precursor's uptake is how often an empty site gains it for at least a second. Where the bound molecule stays that long, every collision is assumed to count, less any that a calculated saddle before that state turns back. Otherwise it's the collisions times the chance of its likeliest reaction that leaves its central atom there. It has a range where a product can fall back or carry that atom off, or where the whole molecule, if it ignored its neighbours, would fill most sites but leaves within a second, as the further step that uses that state up takes a second or no time. Where r²SCAN+rVV10 has a by-product leave within that second, its calculated exit is the further step, and gives no range.", "log10_of_the_precursor's_uptake_on_Mo(110)_over_that_on_Ta₂O₅": {"r²SCAN+rVV10": [0.0, 0.0, 0.0], "rev-vdW-DF2": [0.0, 0.0, 0.0], "optB88-vdW": [0.0, 0.0, 0.0], "spread": [0.0, 0.0, 0.0]}, "at_250_C": "By r²SCAN+rVV10, on Mo(110) the precursor binds by 6.3 eV and stays, and is assumed to be taken up at every collision, which is an upper limit, as any barrier on its way in is left out. On Mo(110) its bound state already has a bond far longer than in the gas, and so is partly reacted. On Ta₂O₅ the precursor is taken up by reacting (O–H* + MoO₂(acac)₂ → O–MoO₂(acac)* + Hacac), at about 10^4 s⁻¹. On Ta₂O₅ part of that reaction's way has no calculated top, so the rate may be too high. Its calculated uptake is within tenfold on the two by all 3 methods. It's over 1 s⁻¹ on both by all 3 methods."}, "run_times": {"about": "Measured hours of all the calculations that this pair draws on, most of which other records share. A card is a GPU.", "programs": ["dft", "dft", "PET-MAD-S 1.6.0", "simple-dftd3 1.7"], "r²SCAN+rVV10": {"core_hours": 1158.78}, "rev-vdW-DF2": {"core_hours": 96.5}, "optB88-vdW": {"core_hours": 103.73}, "HSE06-D3(BJ)": {"core_hours": 57.06, "card_hours": 0.01}, "ωB97M-V": {"core_hours": 207.19, "card_hours": 0.01}, "searches, and other runs": {"core_hours": 456.33, "card_hours": 0.22}}}